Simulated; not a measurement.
{"formula": "Th2Se5", "space_group": "Pbcn", "property": "the gap and the moments in a hybrid functional", "method": {"name": "a hybrid functional, starting from the crystal as relaxed in r²SCAN", "program": "dft", "settings": {"hybrid": "PBE0"}, "run_in": "PBE0", "as_run": ["The DFT code calculated the crystal as relaxed in r²SCAN, with no atom moved, in PBE0, which has 25% exact exchange at every range, with the rest of exchange and correlation from PBE."], "in_general": "Bands and any moments are made self-consistent in the hybrid from the ground state's magnetic order, with atoms held and without spin–orbit coupling. The less a crystal screens, the more exact exchange it needs. In our tests against 125 nonmagnetic solids' measured gaps, HSE06 was mostly nearer where PBE0 gave under 5 eV, which averaged 0.5 too wide. PBE0 was nearer above. Beyond 6.5 eV both fell short. The DFT code gives the levels and the moments, and our own scripts find the band edges among them."}, "notes": ["The DFT code calculated the crystal as relaxed in r²SCAN, with no atom moved, in PBE0, which has 25% exact exchange at every range, with the rest of exchange and correlation from PBE."], "values": {"band_gap_by_PBE0_in_eV": 1.93}, "structure": {"cell": {"a": 8.029, "b": 10.722, "c": 8.041}, "sites": [["Th", "8d", 0.262, 0.1471, -0.0129], ["Se", "4c", 0, 0.7496, 0.25], ["Se", "8d", 0.11, 0.1021, 0.3596], ["Se", "8d", 0.1325, 0.3927, 0.1162]], "relaxed_in": "r²SCAN", "starting_structure": "a measured one from the Crystallography Open Database"}, "notes_on_the_results": {"notes": ["Band gap (PBE0): 1.93 eV, indirect, from a point near k = (0.43, 0.49, 0.08) to a point near k = (0.43, 0, 0.08). At their nearest, the two edges' k-points lie 0.29 Å⁻¹ apart. The least direct gap is 1.96 eV, at a point near k = (0.43, 0, 0.08). r²SCAN's own gap is 1.04 eV, and its least direct gap is 1.07 eV. Here k is in the reciprocal axes of the conventional cell."]}, "run_times": {"this_calculation": ["PBE0 single point with band energies (28 atoms, 24 k-points, bands at 4 k-points): 3.5 min on 32 vCPUs (Intel Xeon)."]}}